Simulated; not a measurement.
{"series": "Guests put into the same voids of amorphous Zr₄₁Si₁₁N₄₈, in which only the guest changes", "guest": "Al", "host": "amorphous Zr₄₁Si₁₁N₄₈", "what": "One extra Al atom, put in turn into each cell's roomiest void and the roomiest that lies 4.5 Å or more from that, and the lowest way that was found out of the place in which it comes to rest. That can be the site of a host atom, which it has pushed away. These are single hops, often uphill or with neighbours moving too, and not a path across the film.", "method": "Plane-wave PAW DFT in our DFT code, in neutral cells at the host's own lattice, with a Gaussian smearing of 0.1 eV and no vibrational terms. r²SCAN relaxed the atoms to about 0.025 eV/Å, and ran climbing-image elastic bands to 0.06, at the one k-point (¼, ¼, ¼) and without the program's default test that a top has only one unstable direction. Its energies are single points with a search for lower electronic states, on a shifted 2×2×2 mesh, with a smooth cutoff centred on 510 eV, and are extrapolated to no smearing. PBEsol and RPBE have the same structures, scaled to the host's volume in that functional, with no relaxation or search of their own, so a very low barrier can come out negative. They start from r²SCAN's state, or for a foreign guest from V to Ni afresh, with a moment on it.", "search": "The learned potential PET-MAD-S 1.6 let the guest fall, up to six times, to any lower state that it found within 2 Å or behind a barrier under 0.3 eV. It then pulled it in up to 16 directions until it rested in a well 2 Å or more away, and relaxed up to six of those paths. r²SCAN ran up to four of the lowest. From r²SCAN's start, another learned potential then made bands to up to 32 points around the guest, and r²SCAN ran up to three of the lowest. Where r²SCAN met a lower start, both searches proposed again from there, for up to six rounds in all. r²SCAN's lowest band from the last start that moves the guest 1.8 Å or more is given, with any that ends in a well preferred.", "definitions": "The solution energy is the cell's with the guest, less the host's and that of an atom of the guest's element. Where the host relaxed to a lower state once the guest was taken out, that state is the reference (host_settled_by_eV). The barrier is the path's top over its start, and the top over the element is the sum of those two. Any settling of the glass along the path counts in its top and end. An element's reference is its crystal, relaxed in each functional: face-centred cubic Al. A rate is (kT/h) exp(−barrier/kT), with that prefactor assumed, for a guest that is already at the start. It ignores the hop back, and so is no rate of diffusion. Neighbours lie within 0.45 Å of the sum of the two covalent radii. Charges and volumes are Bader's, and are null where the program warned of unstable basins at or beside the guest, and for Be, whose charges proved erratic. Moments are Hirshfeld's, and in a host that is otherwise no magnet a small one on the cell alone may be an artefact. atoms_near lists those within 3.6 Å of the guest, by their x, y and z from it in Å. band is at the one k-point, and gives each image's distance of the guest from its start in Å, and its energy in eV. Of the other bands, an unfinished one was usually stopped as too high, so its top is no saddle, and one to no well ends under 0.05 eV below its top. band's_warnings are the program's own codes. estimated_change_at_a_relaxed_volume_eV comes from the pressures and the bulk modulus, and isn't included in any value.", "lab_check": "This missed its check. It rests on three loose measurements of Cu's activation energy, with a mark of 25% on average. The last probably includes the energy of solution, and our mean top over the element is 58% under it. We found no value that we could use for amorphous Ta–N, Ta–Si–N, Ti–Si–N, W–N or a carbide. In 32 scored cases in metallic glasses the same barrier was on average 53% off, and too low in all. So these single hops' barriers and rates shouldn't be taken for those of long-range diffusion. No solution energy was checked.", "known_errors": "Sites differ, so in nitrides and carbides a case's mean solution energy has a standard error of about 0.24 eV (34% of its typical size), and its mean barrier one of 0.23 eV (18%). In other hosts those are 0.16 eV (26%) and 0.18 eV (16%). A missed path leaves a barrier too high, and a missed site leaves a solution energy too high and usually its barrier too low. A settling of the glass that no run exposed counts as binding, and leaves a solution energy too low. The later rounds of the search lowered the first round's top by over 0.1 eV in 161 of 791 voids. In 5% of hops the motion across the top is chiefly the host's, so the barrier of the guest's own step may differ. In 15 cases, a search twice as hard from another seed moved 90 solution energies by a mean of 0.24 eV (31% of their mean size): 22 down and 14 up by over 0.1 eV, and at worst by 2.0. It moved 88 barriers by a mean of 0.29 eV (22% of their mean size): 22 down and 24 up by over 0.1 eV, and at worst by 2.5. It moved those 15 cases' mean barriers by a mean of 0.16 eV (12% of their mean size). Going from the one k-point to the mesh moved 1309 barriers of voids and vacancies by a mean of 0.05 eV (5% of their mean size), and a 3×3×3 mesh then moved 16 voids' barriers by a mean of 0.02 eV (1% of their mean size). VASP's r²SCAN, on the same structures, differed from 23 barriers by a mean of 0.005 eV (0.5% of their mean size). The test of a top's order left 13 voids' barriers unchanged, 12 of them in metallic glasses. Three more, in trial cells of nitrides, gave no comparison, as the repeat found a lower start. No larger cell was tried.", "the_host": {"cells": "3 periodic cells with no surface, chosen from four or five for a low energy and no strong Bragg peak, though so small a cell can be partly ordered or demixed. Learned potentials quenched them from the melt (NEP89, under 1 GPa, at about 100 and 500 K/ps; PET-MAD-S 1.6 at about 200 K/ps), with springs to keep hot anions from pairing. The learned PET-MAD-S 1.6 annealed each briefly and kept whichever of 430 or more local disturbances, swaps of unlike atoms among them, lowered it, and r²SCAN relaxed it to about zero stress. Such a glass can still settle further, and a deposited film can be more porous, less pure or crystalline.", "atoms_in_a_cell": {"N": 54, "Si": 12, "Zr": 46}, "in_r²SCAN_without_spin": {"density_g_cm3": 5.44, "one_cell's_rough_bulk_modulus_GPa": 140, "states_at_the_Fermi_level_per_eV_and_atom": 0.15}}, "over_the_voids": {"solution_energy_eV": {"count": 6, "mean": {"r²SCAN": -0.07, "PBEsol": -0.36, "RPBE": 0.12}, "r²SCAN's_range": [-0.92, 0.87], "r²SCAN's_standard_error": 0.29, "methods'_agreement_beyond_0.05_eV": {"on_each_member's_sign": {"agree": 6, "disagree": 0}, "on_each_pair's_order": {"agree": 11, "disagree": 3, "too_close_to_tell": 1}}}, "barrier_eV": {"count": 6, "mean": {"r²SCAN": 1.5, "PBEsol": 1.41, "RPBE": 1.3}, "r²SCAN's_range": [1.0, 2.22], "r²SCAN's_standard_error": 0.18, "methods'_agreement_beyond_0.05_eV": {"on_each_member's_sign": {"agree": 6, "disagree": 0}, "on_each_pair's_order": {"agree": 14, "disagree": 0, "too_close_to_tell": 1}}}, "top_over_the_element_eV": {"count": 6, "mean": {"r²SCAN": 1.43, "PBEsol": 1.05, "RPBE": 1.43}, "r²SCAN's_range": [0.72, 2.53], "r²SCAN's_standard_error": 0.29, "methods'_agreement_beyond_0.05_eV": {"on_each_member's_sign": {"agree": 6, "disagree": 0}, "on_each_pair's_order": {"agree": 12, "disagree": 2, "too_close_to_tell": 1}}}}, "voids": [{"cell": 1, "took_the_site_of_a_host_atom": "Zr", "solution_energy_eV": {"r²SCAN": 0.87, "PBEsol": 0.3, "RPBE": 1.06}, "barrier_eV": {"r²SCAN": 1.66, "PBEsol": 1.7, "RPBE": 1.43}, "top_over_the_element_eV": {"r²SCAN": 2.53, "PBEsol": 2.0, "RPBE": 2.5}, "end_over_start_eV": {"r²SCAN": 0.48, "PBEsol": 0.75, "RPBE": 0.2}, "log10_of_the_hop's_rate_per_s": {"100 °C": {"r²SCAN": -9.5, "PBEsol": -10.0, "RPBE": -6.5, "spread": 3.5}, "400 °C": {"r²SCAN": 0.7, "PBEsol": 0.5, "RPBE": 2.4, "spread": 1.9}}, "in_r²SCAN": {"start's_distance_from_the_void_Å": 2.5, "at_the_start": {"neighbours": {"N": {"count": 3, "shortest_Å": 1.86, "mean_Å": 1.89}, "Si": {"count": 1, "shortest_Å": 2.66, "mean_Å": 2.66}, "Zr": {"count": 5, "shortest_Å": 3.01, "mean_Å": 3.09}}, "charge_e": 2.35, "volume_Å³": 5.2, "moment_μB": 0.0, "atoms_near": "N 1.52 -0.71 -0.79; N -1.16 -1.35 0.60; N 0.86 0.79 1.56; Si -1.27 1.35 -1.90; Zr 2.94 0.41 0.53; Zr -0.08 -1.12 2.81; Zr 1.35 0.21 -2.72; Zr -2.55 -1.23 -1.23; Zr 0.07 -3.27 0.11; N 1.07 -2.64 1.99; Zr 1.04 3.15 1.12"}, "host_atoms_displaced_over_1_Å_at_the_start": {"Zr": 2}, "rise_in_the_cell's_pressure_on_insertion_GPa": -0.35, "estimated_change_at_a_relaxed_volume_eV": {"solution_energy": 0.0, "barrier": 0.0}, "at_the_top": {"neighbours": {"N": {"count": 3, "shortest_Å": 1.9, "mean_Å": 1.98}, "Zr": {"count": 5, "shortest_Å": 2.69, "mean_Å": 2.82}}, "charge_e": 1.56, "volume_Å³": 10.7, "moment_μB": 0.0, "atoms_near": "N 0.44 -0.90 1.61; N 1.17 -1.35 -0.83; N -1.20 1.49 0.78; N -1.99 -1.50 0.56; Zr -1.52 1.77 -1.33; Zr -0.18 -2.73 0.03; Zr -1.11 0.32 2.62; Zr -0.14 -0.94 -2.70; Zr 2.51 -0.80 1.30; N -2.23 0.01 -2.57; N -1.23 -2.61 -1.85; Zr -0.06 3.32 1.12; Zr -2.94 -1.60 -1.17"}, "moving_most_across_the_top": "the guest", "at_the_end": {"neighbours": {"N": {"count": 3, "shortest_Å": 1.87, "mean_Å": 1.9}, "Zr": {"count": 6, "shortest_Å": 2.86, "mean_Å": 2.98}}, "charge_e": 1.68, "volume_Å³": 10.3, "moment_μB": 0.0}, "jump_Å": 3.16, "neighbours_left_behind": 6, "other_atoms_that_moved_over_1_Å": ["Zr 1.3", "Zr 1.1"], "band": [[0.0, 0.0], [0.2, 0.11], [0.9, 0.88], [1.4, 0.67], [1.4, 0.73], [1.8, 0.96], [2.3, 1.25], [2.9, 1.65], [3.2, 1.4], [3.2, 0.83], [3.2, 0.41]], "other_bands'_tops_eV": ["1.14 (to no well)", "1.60 (to no well)", "1.88 (unfinished)", "1.93 (unfinished)", "2.77 (unfinished)"], "moved_with_spin": false, "rise_in_the_cell's_pressure_from_start_to_top_GPa": 0.66}}, {"cell": 1, "solution_energy_eV": {"r²SCAN": 0.7, "PBEsol": 0.5, "RPBE": 0.85}, "barrier_eV": {"r²SCAN": 1.0, "PBEsol": 0.81, "RPBE": 0.95}, "top_over_the_element_eV": {"r²SCAN": 1.7, "PBEsol": 1.3, "RPBE": 1.8}, "end_over_start_eV": {"r²SCAN": 0.69, "PBEsol": 0.39, "RPBE": 0.67}, "log10_of_the_hop's_rate_per_s": {"100 °C": {"r²SCAN": -0.6, "PBEsol": 2.0, "RPBE": 0.1, "spread": 2.6}, "400 °C": {"r²SCAN": 5.7, "PBEsol": 7.1, "RPBE": 6.0, "spread": 1.4}}, "in_r²SCAN": {"start's_distance_from_the_void_Å": 1.6, "at_the_start": {"neighbours": {"N": {"count": 3, "shortest_Å": 1.87, "mean_Å": 1.89}, "Zr": {"count": 7, "shortest_Å": 2.77, "mean_Å": 2.99}}, "charge_e": 1.61, "volume_Å³": 10.2, "moment_μB": 0.0, "atoms_near": "N 1.39 0.55 1.12; N -1.83 0.51 -0.02; N 0.23 0.48 -1.84; Zr -1.56 -1.12 -2.00; Zr 1.93 1.77 -0.94; Zr 0.48 -1.01 2.58; Zr -2.23 -1.72 0.92; Zr -1.42 2.02 -1.75; Zr -2.24 1.24 1.96; N -1.64 -0.62 2.81; Zr 1.70 -0.91 -2.73; N 3.22 -0.19 -1.24; N -1.56 -3.01 -0.76; Zr 3.38 -0.57 0.86; Zr 1.38 2.49 2.14"}, "host_atoms_displaced_over_1_Å_at_the_start": {}, "rise_in_the_cell's_pressure_on_insertion_GPa": 0.61, "estimated_change_at_a_relaxed_volume_eV": {"solution_energy": -0.01, "barrier": 0.01}, "at_the_top": {"neighbours": {"N": {"count": 4, "shortest_Å": 1.81, "mean_Å": 2.06}, "Zr": {"count": 6, "shortest_Å": 2.67, "mean_Å": 2.95}}, "charge_e": null, "moment_μB": 0.0, "atoms_near": "N -1.71 -0.52 -0.33; N 1.62 -0.61 0.68; N 0.40 -0.65 -2.14; N -0.32 1.06 2.00; Zr 2.13 0.63 -1.49; Zr -1.21 0.96 -2.36; Zr 1.81 1.34 1.71; Si 0.45 2.67 -0.83; Zr -2.31 0.08 1.78; Zr 0.67 -2.12 2.11; N -1.46 -1.77 2.37; Zr -1.25 -2.11 -2.32; Zr -2.11 -2.81 0.53"}, "moving_most_across_the_top": "the guest", "at_the_end": {"neighbours": {"N": {"count": 3, "shortest_Å": 1.87, "mean_Å": 1.92}, "Si": {"count": 1, "shortest_Å": 2.62, "mean_Å": 2.62}, "Zr": {"count": 6, "shortest_Å": 2.73, "mean_Å": 3.02}}, "charge_e": 2.3, "volume_Å³": 4.6, "moment_μB": 0.0}, "jump_Å": 2.21, "neighbours_left_behind": 5, "other_atoms_that_moved_over_1_Å": ["Zr 1.0"], "band": [[0.0, 0.0], [0.5, 0.36], [1.2, 0.98], [1.5, 0.71], [1.6, 0.4], [1.7, 0.44], [1.9, 0.74], [2.2, 0.74]], "band's_warnings": ["neb_end_point"], "other_bands'_tops_eV": ["0.98", "1.33", "1.22 (unfinished)", "1.34 (unfinished)", "1.76 (unfinished)"], "moved_with_spin": false, "rise_in_the_cell's_pressure_from_start_to_top_GPa": -0.45}}, {"cell": 2, "solution_energy_eV": {"r²SCAN": -0.33, "PBEsol": -0.77, "RPBE": -0.12}, "barrier_eV": {"r²SCAN": 1.11, "PBEsol": 1.17, "RPBE": 1.01}, "top_over_the_element_eV": {"r²SCAN": 0.78, "PBEsol": 0.41, "RPBE": 0.89}, "end_over_start_eV": {"r²SCAN": 0.62, "PBEsol": 0.77, "RPBE": 0.48}, "log10_of_the_hop's_rate_per_s": {"100 °C": {"r²SCAN": -2.1, "PBEsol": -3.0, "RPBE": -0.7, "spread": 2.3}, "400 °C": {"r²SCAN": 4.8, "PBEsol": 4.4, "RPBE": 5.6, "spread": 1.2}}, "in_r²SCAN": {"start's_distance_from_the_void_Å": 3.8, "at_the_start": {"neighbours": {"N": {"count": 4, "shortest_Å": 1.88, "mean_Å": 1.91}, "Zr": {"count": 6, "shortest_Å": 2.68, "mean_Å": 2.99}}, "charge_e": 2.46, "volume_Å³": 3.8, "moment_μB": 0.0, "cell's_moment_μB": 0.6, "atoms_near": "N -0.69 1.30 1.16; N -0.85 -0.97 -1.39; N 1.59 0.78 -0.75; N 0.57 -1.32 1.29; Zr 2.37 -1.26 0.13; Zr -0.98 -0.45 2.69; Zr 0.51 2.86 -0.44; N -1.30 2.20 -1.47; Zr -0.84 0.69 -2.91; Zr -2.75 1.52 0.21; Zr -0.83 -3.04 0.22; N -1.86 -2.15 1.84"}, "host_atoms_displaced_over_1_Å_at_the_start": {}, "rise_in_the_cell's_pressure_on_insertion_GPa": 0.06, "estimated_change_at_a_relaxed_volume_eV": {"solution_energy": 0.0, "barrier": -0.01}, "at_the_top": {"neighbours": {"N": {"count": 3, "shortest_Å": 1.77, "mean_Å": 1.81}, "Zr": {"count": 3, "shortest_Å": 2.58, "mean_Å": 2.74}}, "charge_e": 2.42, "volume_Å³": 4.4, "moment_μB": 0.0, "cell's_moment_μB": 0.8, "atoms_near": "N -1.19 1.09 0.73; N 0.06 -1.64 0.79; N 1.08 0.56 -1.38; Zr 1.87 -1.68 -0.59; Zr -1.60 -0.81 2.17; Zr -0.04 2.63 -1.06; N -1.41 -1.42 -2.15; Si 2.66 -0.19 1.62; N -1.85 1.88 -2.01; Zr 3.02 1.56 -0.34; Zr -3.23 1.19 -0.36; Zr -1.36 -3.29 -0.41"}, "moving_most_across_the_top": "the guest", "at_the_end": {"neighbours": {"N": {"count": 2, "shortest_Å": 1.92, "mean_Å": 1.93}, "Si": {"count": 2, "shortest_Å": 2.44, "mean_Å": 2.6}, "Zr": {"count": 3, "shortest_Å": 2.84, "mean_Å": 2.99}}, "charge_e": 2.05, "volume_Å³": 7.1, "moment_μB": 0.0, "cell's_moment_μB": 0.5}, "jump_Å": 3.29, "neighbours_left_behind": 8, "other_atoms_that_moved_over_1_Å": [], "band": [[0.0, 0.0], [0.3, 0.47], [0.9, 1.09], [1.4, 0.72], [1.8, 0.5], [2.0, 0.45], [2.4, 0.71], [2.7, 0.79], [3.0, 0.64], [3.0, 0.78], [3.3, 0.61]], "band's_warnings": ["neb_end_point"], "other_bands'_tops_eV": ["1.09", "4.01 (unfinished)", "4.24 (unfinished)"], "moved_with_spin": false, "rise_in_the_cell's_pressure_from_start_to_top_GPa": 0.47}}, {"cell": 2, "solution_energy_eV": {"r²SCAN": -0.37, "PBEsol": -0.64, "RPBE": -0.23}, "barrier_eV": {"r²SCAN": 2.22, "PBEsol": 1.97, "RPBE": 1.9}, "top_over_the_element_eV": {"r²SCAN": 1.85, "PBEsol": 1.33, "RPBE": 1.67}, "end_over_start_eV": {"r²SCAN": 1.36, "PBEsol": 1.17, "RPBE": 1.18}, "log10_of_the_hop's_rate_per_s": {"100 °C": {"r²SCAN": -17.2, "PBEsol": -13.7, "RPBE": -12.8, "spread": 4.4}, "400 °C": {"r²SCAN": -3.5, "PBEsol": -1.6, "RPBE": -1.1, "spread": 2.4}}, "in_r²SCAN": {"start's_distance_from_the_void_Å": 2.0, "at_the_start": {"neighbours": {"N": {"count": 3, "shortest_Å": 1.87, "mean_Å": 1.9}, "Si": {"count": 1, "shortest_Å": 2.43, "mean_Å": 2.43}, "Zr": {"count": 5, "shortest_Å": 2.86, "mean_Å": 2.99}}, "charge_e": 2.3, "volume_Å³": 5.2, "moment_μB": 0.0, "atoms_near": "N 0.06 0.00 -1.87; N -1.35 1.24 0.50; N -0.65 -1.80 0.25; Si 1.12 -0.31 2.14; Zr -2.04 -0.89 1.80; Zr 0.33 -2.29 -1.68; Zr -2.43 -0.20 -1.61; Zr 0.32 2.24 1.90; Si 1.38 1.06 -2.49; Zr -1.17 2.95 -1.10; N 2.29 -2.49 -0.63; Zr 0.95 -3.12 1.13; N 1.18 2.67 -1.85; N -3.29 -1.12 0.08"}, "host_atoms_displaced_over_1_Å_at_the_start": {}, "rise_in_the_cell's_pressure_on_insertion_GPa": 0.5, "estimated_change_at_a_relaxed_volume_eV": {"solution_energy": -0.01, "barrier": -0.01}, "at_the_top": {"neighbours": {"N": {"count": 1, "shortest_Å": 2.3, "mean_Å": 2.3}, "Si": {"count": 2, "shortest_Å": 2.39, "mean_Å": 2.56}, "Zr": {"count": 3, "shortest_Å": 2.76, "mean_Å": 2.8}}, "charge_e": 0.81, "volume_Å³": 14.6, "moment_μB": 0.1, "cell's_moment_μB": 0.2, "atoms_near": "N 1.90 -0.24 1.26; Si -0.97 -1.12 1.88; Si -0.68 0.30 -2.62; Zr -1.74 1.49 1.52; Zr 1.73 -2.17 0.41; Zr 2.69 0.84 -0.38; Si -0.18 2.87 -0.83; N 1.40 2.66 -0.05; N -0.88 2.02 -2.24; N 2.63 -1.15 -1.43; N 0.16 1.93 2.60; N -2.11 -0.74 -2.48; Zr 1.27 0.25 3.18; N 0.40 -3.29 -0.93; N -1.58 3.08 0.18; N -3.42 0.63 0.22"}, "moving_most_across_the_top": "the guest", "at_the_end": {"neighbours": {"N": {"count": 3, "shortest_Å": 1.87, "mean_Å": 1.89}, "Si": {"count": 1, "shortest_Å": 2.61, "mean_Å": 2.61}, "Zr": {"count": 5, "shortest_Å": 2.62, "mean_Å": 2.87}}, "charge_e": 1.97, "volume_Å³": 7.6, "moment_μB": 0.0}, "jump_Å": 3.2, "neighbours_left_behind": 7, "other_atoms_that_moved_over_1_Å": [], "band": [[0.0, 0.0], [0.5, 0.8], [1.1, 1.58], [1.6, 2.1], [2.1, 2.29], [2.4, 2.23], [3.0, 1.61], [3.2, 1.38]], "other_bands'_tops_eV": ["2.29", "2.29", "2.03 (to no well)", "2.03 (to no well)"], "moved_with_spin": false, "rise_in_the_cell's_pressure_from_start_to_top_GPa": 0.16}}, {"cell": 3, "solution_energy_eV": {"r²SCAN": -0.92, "PBEsol": -1.01, "RPBE": -0.6}, "barrier_eV": {"r²SCAN": 1.64, "PBEsol": 1.57, "RPBE": 1.36}, "top_over_the_element_eV": {"r²SCAN": 0.72, "PBEsol": 0.56, "RPBE": 0.77}, "end_over_start_eV": {"r²SCAN": 0.94, "PBEsol": 0.84, "RPBE": 0.72}, "log10_of_the_hop's_rate_per_s": {"100 °C": {"r²SCAN": -9.2, "PBEsol": -8.3, "RPBE": -5.5, "spread": 3.7}, "400 °C": {"r²SCAN": 0.9, "PBEsol": 1.4, "RPBE": 2.9, "spread": 2.0}}, "host_settled_by_eV": {"r²SCAN": 0.12}, "in_r²SCAN": {"start's_distance_from_the_void_Å": 0.6, "at_the_start": {"neighbours": {"N": {"count": 4, "shortest_Å": 1.85, "mean_Å": 1.89}, "Si": {"count": 1, "shortest_Å": 2.41, "mean_Å": 2.41}, "Zr": {"count": 4, "shortest_Å": 3.03, "mean_Å": 3.09}}, "charge_e": 2.48, "volume_Å³": 3.8, "moment_μB": 0.0, "atoms_near": "N 1.31 0.28 -1.28; N -0.02 0.90 1.66; N -1.52 0.08 -1.15; N -0.35 -1.67 0.92; Si -0.84 -0.53 2.20; Si 2.64 1.02 -0.30; Zr -0.35 -0.38 -2.98; Zr -1.87 2.21 -1.09; Zr -2.84 -1.24 -0.32; Zr 2.29 -1.71 -1.28; N -2.58 -0.67 1.86"}, "host_atoms_displaced_over_1_Å_at_the_start": {"N": 3}, "rise_in_the_cell's_pressure_on_insertion_GPa": 0.5, "estimated_change_at_a_relaxed_volume_eV": {"solution_energy": -0.02, "barrier": -0.04}, "at_the_top": {"neighbours": {"N": {"count": 3, "shortest_Å": 1.82, "mean_Å": 1.85}, "Zr": {"count": 5, "shortest_Å": 2.7, "mean_Å": 2.99}}, "charge_e": 2.44, "volume_Å³": 4.1, "moment_μB": 0.0, "atoms_near": "N 0.09 -0.53 1.74; N 0.83 -0.77 -1.49; N -1.26 1.23 -0.65; N 1.63 1.72 -0.67; N -1.82 -1.81 -0.53; Zr 0.10 1.08 -2.47; Zr -2.82 0.14 0.11; Si -0.28 0.90 2.72; Zr 2.86 -0.13 -0.63; Zr 0.15 -2.80 -1.48; N -2.04 0.81 2.44; Zr 0.95 -2.46 2.01; N 2.59 -2.09 0.72; N 0.63 2.31 2.47"}, "moving_most_across_the_top": "the guest", "at_the_end": {"neighbours": {"N": {"count": 4, "shortest_Å": 1.85, "mean_Å": 1.9}, "Zr": {"count": 5, "shortest_Å": 2.67, "mean_Å": 2.96}}, "charge_e": 2.46, "volume_Å³": 3.8, "moment_μB": 0.0}, "jump_Å": 2.24, "neighbours_left_behind": 4, "other_atoms_that_moved_over_1_Å": [], "band": [[0.0, 0.0], [0.2, 0.36], [0.7, 1.18], [1.0, 1.21], [1.6, 1.62], [2.1, 0.99], [2.2, 0.9]], "other_bands'_tops_eV": ["2.29", "2.69 (unfinished)", "2.74 (unfinished)", "3.10 (unfinished)", "3.33 (unfinished)"], "moved_with_spin": false, "rise_in_the_cell's_pressure_from_start_to_top_GPa": 0.5}}, {"cell": 3, "doubts": ["Some of these results are doubtful; see the notes after them."], "solution_energy_eV": {"r²SCAN": -0.39, "PBEsol": -0.58, "RPBE": -0.24}, "barrier_eV": {"r²SCAN": 1.38, "PBEsol": 1.28, "RPBE": 1.17}, "top_over_the_element_eV": {"r²SCAN": 0.98, "PBEsol": 0.7, "RPBE": 0.93}, "end_over_start_eV": {"r²SCAN": 1.19, "PBEsol": 1.15, "RPBE": 0.98}, "log10_of_the_hop's_rate_per_s": {"100 °C": {"r²SCAN": -5.7, "PBEsol": -4.4, "RPBE": -2.9, "spread": 2.8}, "400 °C": {"r²SCAN": 2.8, "PBEsol": 3.6, "RPBE": 4.4, "spread": 1.6}}, "host_settled_by_eV": {"r²SCAN": 0.37}, "in_r²SCAN": {"start's_distance_from_the_void_Å": 2.3, "at_the_start": {"neighbours": {"N": {"count": 2, "shortest_Å": 1.82, "mean_Å": 1.86}, "Si": {"count": 1, "shortest_Å": 2.53, "mean_Å": 2.53}, "Zr": {"count": 7, "shortest_Å": 2.8, "mean_Å": 3.07}}, "charge_e": 1.46, "volume_Å³": 10.4, "moment_μB": 0.0, "atoms_near": "N 1.13 -0.17 1.42; N 0.40 1.50 -1.10; Si 0.19 -2.21 -1.21; Zr -2.57 -1.11 0.05; Zr -1.89 1.75 -1.30; Zr 1.16 0.03 -2.67; Zr 0.53 -2.25 1.99; Zr 1.80 2.51 0.14; N -1.47 -2.49 1.41; N -2.64 -0.22 -1.93; Zr 3.18 -0.61 0.95; Zr 0.94 1.08 3.08; N 3.35 1.28 -0.20"}, "host_atoms_displaced_over_1_Å_at_the_start": {"N": 1, "Si": 1}, "rise_in_the_cell's_pressure_on_insertion_GPa": 0.73, "estimated_change_at_a_relaxed_volume_eV": {"solution_energy": -0.01, "barrier": -0.01}, "at_the_top": {"neighbours": {"N": {"count": 1, "shortest_Å": 1.9, "mean_Å": 1.9}, "Si": {"count": 1, "shortest_Å": 2.39, "mean_Å": 2.39}, "Zr": {"count": 5, "shortest_Å": 2.7, "mean_Å": 3.01}}, "charge_e": 1.12, "volume_Å³": 12.9, "moment_μB": 0.0, "atoms_near": "N -1.41 -0.38 1.22; Si -0.18 -0.56 -2.32; N 0.68 1.86 1.57; Zr 0.27 -0.17 2.68; Zr 2.18 -1.54 -0.90; Zr -2.96 0.86 0.40; Zr 2.72 1.22 1.18; Zr 0.70 2.03 -2.38; N 0.82 -2.19 2.40; Zr -2.55 -2.18 0.96; Si 0.17 -3.29 1.23"}, "moving_most_across_the_top": "the guest", "at_the_end": {"neighbours": {"N": {"count": 1, "shortest_Å": 1.88, "mean_Å": 1.88}, "Si": {"count": 1, "shortest_Å": 2.37, "mean_Å": 2.37}, "Zr": {"count": 5, "shortest_Å": 2.72, "mean_Å": 2.98}}, "charge_e": 1.04, "volume_Å³": 13.6, "moment_μB": 0.0}, "jump_Å": 2.69, "neighbours_left_behind": 7, "other_atoms_that_moved_over_1_Å": ["Si 1.7"], "band": [[0.0, 0.0], [0.2, 0.21], [0.7, 0.89], [1.3, 1.26], [1.6, 1.16], [2.0, 1.36], [2.7, 1.17]], "other_bands'_tops_eV": ["1.36", "1.37", "1.55 (unfinished)", "2.68 (unfinished)"], "proposed_paths_that_gave_no_band": 1, "moved_with_spin": false, "rise_in_the_cell's_pressure_from_start_to_top_GPa": 0.25}, "notes_on_the_results": {"doubts": ["The host settled by 0.4 eV around this guest, so its cell is no longer quite the one that other guests met."]}}], "run_times": ["a search for paths on the learned potential PET-MAD-S 1.6 (113 atoms): 7,163 s on 16 vCPUs (AMD EPYC).", "r²SCAN relaxations and elastic bands in our DFT code, for a guest in a void, 15 runs (113 atoms): 35 to 122 s each on one H200.", "searches for saddles and their ends with a learned potential, and not DFT, 7 runs (113 atoms): 30 to 109 s each on one shared H100.", "searches for lower electronic states, and single points in r²SCAN, PBEsol and RPBE, in our DFT code, 11 runs (112 to 113 atoms): 25 to 131 s each on one H200.", "a search for paths on the learned potential PET-MAD-S 1.6, 2 runs (113 atoms): 1,136 to 1,283 s each on 4 vCPUs (AMD EPYC).", "r²SCAN relaxation of an element's crystal in our DFT code (1 atoms): 6 s on 8 vCPUs (AMD EPYC).", "PBEsol relaxation of an element's crystal in our DFT code (1 atoms): 5 s on 8 vCPUs (AMD EPYC).", "RPBE relaxation of an element's crystal in our DFT code (1 atoms): 6 s on 8 vCPUs (AMD EPYC)."]}